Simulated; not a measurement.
{"formula": "Ni5Al3", "space_group": "Pbam", "property": "electric field gradients and quadrupole couplings", "method": {"name": "r²SCAN", "program": "our DFT code", "known_error": "In our tests on 74 crystals, 83 quadrupole couplings of various elements lay typically 10% from the measured ones, and within 25% four times in five, though small ones can be far off."}, "notes": ["The gradients are for atoms at rest. Vzz is the tensor's principal value of largest size. A coupling is the size of eQVzz/h, for the isotope's tabulated quadrupole moment Q (Stone, IAEA, INDC(NDS)-0833, 2021). A site's number counts its element's sites in the structure's order."], "caution": "Some of these results are doubtful; see the notes after them.", "structure": {"cell": {"a": 4.945, "b": 9.795, "c": 3.746}, "sites": [["Ni", "2a", 0, 0, 0], ["Ni", "4g", 0.0686, 0.2531, 0], ["Ni", "4h", 0.1975, 0.6122, 0.5], ["Al", "2c", 0, 0.5, 0], ["Al", "4h", 0.1844, 0.8608, 0.5]], "relaxed_in": "r²SCAN", "starting_structure": "a guess, made by putting other elements into another crystal's structure, and relaxing or resizing it with learned potentials"}, "values": {"sites": {"Ni1": {"Vzz_1e21_V_per_m2": -3.89, "asymmetry": 0.38, "isotope": "61Ni", "quadrupole_coupling_size_MHz": 15.3, "highest_NQR_line_MHz": 7.81}, "Ni2": {"Vzz_1e21_V_per_m2": -2.43, "asymmetry": 0.64, "isotope": "61Ni", "quadrupole_coupling_size_MHz": 9.51, "highest_NQR_line_MHz": 5.07}, "Ni3": {"Vzz_1e21_V_per_m2": -2.4, "asymmetry": 0.16, "isotope": "61Ni", "quadrupole_coupling_size_MHz": 9.39, "highest_NQR_line_MHz": 4.71}, "Al1": {"Vzz_1e21_V_per_m2": 1.4, "asymmetry": 0.27, "Vzz_axis": "at 83° to its shortest bond (to Ni)", "isotope": "27Al", "quadrupole_coupling_size_MHz": 4.97, "highest_NQR_line_MHz": 1.47}, "Al2": {"Vzz_1e21_V_per_m2": 0.45, "asymmetry": 0.29, "Vzz_axis": "at 53° to its shortest bond (to Ni)", "isotope": "27Al", "quadrupole_coupling_size_MHz": 1.6, "highest_NQR_line_MHz": 0.472}}}, "ground_state": {"method": "r²SCAN", "program": "our DFT code", "energy_above_hull_meV_per_atom": 0, "magnetic_order": "none"}, "notes_on_the_results": {"notes": ["By Löwdin's projections, Al1's p orbital along the axis of Vzz holds 0.79 electrons, and the two across it 0.90 each on average; Al2's p orbital along the axis of Vzz holds 0.80 electrons, and the two across it 0.84 each on average. These counts move charge from anions to cations, so they compare only between sites with like neighbours, and to about 0.03 electron. In our tests an imbalance of under 0.2 electron followed the gradient poorly.", "The gradient at Ni1, Ni2 and Ni3 is less sure than the known error says. In our repeats of gradients over 0.3 × 10²¹ V/m² that passed our other checks, our DFT code's and VASP's sizes differed by over a quarter at 17 of 48 sites of Ni and 12 of 44 of Ir, against 4% of all others.", "At Ni1, Ni2 and Ni3, a coarser mesh of k-points may change the gradient by up to a quarter, or by 0.04 × 10²¹ V/m² where it is small."]}, "run_times": {"this_property": ["Our DFT code, r²SCAN single point with electric field gradients, 2 runs (16 atoms): 8 s (504 k-points) and 20 s (1,040 k-points) on 16 vCPUs (AMD EPYC).", "Our DFT code, r²SCAN single point (16 atoms, 504 k-points): 24 s on 16 vCPUs (Intel Xeon).", "Together these used 14 vCPU-minutes."]}}